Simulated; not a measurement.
{"formula": "SrBiS2F", "space_group": "P4/nmm", "property": "point defect", "of": {"defect": "La on Sr's site"}, "method": {"name": "r²SCAN+rVV10 supercell at one k-point, searched from several starting structures in PBEsol, corrected for its size, and set against HSE06's band edges", "program": "VASP 6.6.1, with our DFT code for the band edges and the permittivity, and pydefect 0.10.1 for the correction", "known_error": "Twenty donors' levels were 0.15 eV from measured ones on average, but the seven deeper than 0.1 eV were 0.4 off and the worst 1.4; formation energies were 0.5 eV off for Schottky and Frenkel pairs, nearly all in halides, and a like calculation of neutral oxygen vacancies was 0.8 eV off."}, "notes": ["Charges from +1 to −1 were calculated, in a supercell of 80 atoms whose images lie 11.4 Å apart. There, at one mean-value k-point, away from Γ, VASP relaxed eight defect structures with PBEsol, and then, with r²SCAN+rVV10, the best at each charge that the defect held. A relaxation stops, often at its first step in the second functional, once it is predicted to gain under 4 meV more in the first or 8 meV in the second, and that gain is counted. One that runs out of steps may have up to 50 meV left. The size correction (after Kumagai and Oba) uses a static permittivity taken as 15 to over 200 by axis. In our DFT code's perturbation theory with r²SCAN a polar vibration is imaginary, at 76i cm⁻¹, so the crystal has no static permittivity of its own, and that vibration is taken as real and very soft.", "F₂ is taken as no richer than at 1000 K and 1 bar, and all else is at 0 K.", "Only the nearest neighbours are listed, so longer bonds may be left out.", "The remaining notes are on the crystal's structure and ground state.", "The ground state's two gaps alone don't show whether spin–orbit coupling has inverted the bands.", "Without spin–orbit coupling, the gap in r²SCAN+rVV10 of a compound of Pb, Bi or Po can be far wider than the real one, as it is in PbTe and Bi₂Te₃.", "With spin–orbit coupling a gap in r²SCAN+rVV10 is usually too narrow, unless the bands are inverted, so it needn't be nearer the real one than the gap without."], "caution": "Some of these results are doubtful; see the notes after them.", "structure": {"origin_choice": 2, "cell": {"a": 4.03, "c": 13.905}, "sites": [["Sr", "2c", 0.25, 0.25, 0.1031], ["Bi", "2c", 0.25, 0.25, 0.6315], ["S", "2c", 0.25, 0.25, 0.3891], ["S", "2c", 0.25, 0.25, 0.81], ["F", "2a", 0.75, 0.25, 0]], "relaxed_in": "r²SCAN+rVV10", "starting_structure": "a measured one from the Crystallography Open Database"}, "values": {"host_band_gap_eV": 1.22, "stable_charges": [1, 0], "further_charges_may_be_stable": true, "transition_levels": [{"charges": "+1/0", "above_valence_band_eV": 1.22, "below_conduction_band_eV": 0.0, "kind": "shallow donor"}], "formation_energy_with_fermi_level_at_valence_band_top_eV": {"+1": -1.57, "0": -0.34}, "formation_energy_with_fermi_level_in_mid_gap_eV": -0.95, "growth_for_these_energies": {"favours_the_defect": "most", "chemical_potentials_from_elements_at_0_K_eV": {"La": -5.45, "Sr": -4.32}, "in_equilibrium_with": ["elemental Bi", "solid Bi₂S₃ from the Materials Project", "solid LaSF from the Materials Project"]}}, "ground_state": {"method": "r²SCAN+rVV10", "program": "our DFT code", "energy_above_hull_meV_per_atom": 0, "magnetic_order": "none"}, "notes_on_the_results": {"notes": ["By its imaginary polar vibration the perfect crystal would distort at 0 K, and these numbers are for the undistorted form.", "Its formation energy is below zero at every Fermi level, so either the crystal takes up this defect in bulk, or a competing phase that would limit it isn't listed.", "Aligned by the mean electrostatic potential, HSE06's valence-band top lies 0.19 eV below r²SCAN+rVV10's, and its conduction-band bottom 0.04 eV above r²SCAN+rVV10's, whose gap is 1.00 eV with the supercell's settings. These values leave out spin–orbit coupling, which narrows the ground state's gap by 0.51 eV. Unless it is said below, a deep level stays put while those edges move, so its depth changes by that edge's shift.", "The level (+1/0) is shallow: no deeper state of its electron was found by a search that began in PBEsol, and a hydrogen-like model with a calculated band mass of 0.24 free-electron masses binds it by under 0.01 eV.", "At a charge of +1, it has 4 F at 2.42 Å and 4 S at 3.04 Å, where Sr had 4 F at 2.47 Å and 4 S at 3.10 Å.", "Where La has a partly filled d or f shell, its levels are less sure, since r²SCAN misplaces such a shell. At a charge of −1 the extra electrons spread widely from each of the search's usual starting structures that settled in PBEsol, whose conduction band lies too low. So three distorted starting structures were relaxed again at a k-point where that band lies 1.14 eV higher. None gave a settled structure with those electrons localised in the gap. A DX centre isn't ruled out."]}, "run_times": {"this_property": ["Our DFT code, r²SCAN single point, 2 runs (10 atoms): 7 s (36 k-points) and 11 s (243 k-points) on 4 vCPUs (AMD EPYC).", "Our DFT code, r²SCAN single point with band energies, 6 runs (10 atoms): from 6 s (36 k-points, bands at 8 k-points) to 10 s (147 k-points, bands at 4 k-points) on 4 vCPUs (AMD EPYC), summing to 48 s.", "Our DFT code, HSE06 single point with band energies (10 atoms, 98 k-points, bands at 1 k-point): 52 s on 16 vCPUs (AMD EPYC).", "Our DFT code, r²SCAN DFPT Γ-point phonons, permittivity and Born charges with their ground state (10 atoms, 128 k-points, 2,000-point k-mesh for the density and further k-points of its own for the field's response): 80 s on 16 vCPUs (AMD EPYC).", "pydefect, finite-size charge corrections, 7 runs: 3 to 4 s each on 4 vCPUs (AMD EPYC), summing to 26 s.", "Its runs, timed or not, include those on the perfect crystal, and any on an element, but not those behind its hull of competing phases."]}}